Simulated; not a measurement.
{"formula": "VCo3", "space_group": "P6_3/mmc", "property": "orbital make-up of the electronic states", "method": {"name": "r²SCAN, with Löwdin's projections of the states", "program": "our DFT code", "known_error": "In our tests on 61 crystals, our DFT code and VASP agreed within 0.05 eV on a centre and 1 point on a share nine times in ten, but another choice of orbitals often changes a share by 10 to 60% of itself, and typically moves a centre by 0.1 eV, or by 0.3 for an early metal's d and 0.7 for a metal's p."}, "notes": ["Our DFT code projects the states on free atoms' orbitals, made orthogonal by Löwdin's method, and our own script averages over energy, so counts and shares are approximate.", "A shell's centre is the mean energy of the middle 80% of its filled states, over all its element's atoms, and its marks are the means around their 10% and 90% points. Its count includes its share of the bonds, so a formally empty shell has one too.", "Energies are from the Fermi level, and states are counted down to −12 eV, or −17 for V 3d. A shell may have gaps between its marks, so its centre is a mean and needn't be a level. Weight in a distant band can pull a mark far out, and the centre too.", "Densities of states are of both spins, and are converged to about 5%, except beside narrow peaks and in dips. Those at the Fermi level are averaged over about 0.1 eV, so beside a steep edge they take in its tail.", "The rest of the states lies in shells that aren't named, such as most elements' outer s, or in no orbital, as between the atoms. Most metals' empty p shells aren't projected on, so their neighbours' counts and shares take in part of that weight.", "The remaining notes are on the crystal's structure and ground state.", "r²SCAN puts the magnetic metals Cr, Fe and Co too low in energy beside many of their compounds, so one that has been made can seem unstable, most of all where that element is among its competing phases.", "r²SCAN can give a metal moments that are too large, or that the real one lacks, and can choose the wrong order."], "structure": {"cell": {"a": 4.978, "c": 12.136}, "sites": [["V", "2b", 0, 0, 0.25], ["V", "4f", "1/3", "2/3", 0.089], ["Co", "6h", 0.5042, 0.0084, 0.25], ["Co", "12k", 0.1664, 0.3328, 0.5827]], "relaxed_in": "r²SCAN", "starting_structure": "a calculated one from the Materials Project"}, "values": {"filled_shells": {"V 3d": {"electrons_per_atom": 3.9, "centre_eV": -2.79, "lower_mark_eV": -4.8, "upper_mark_eV": -0.9}, "Co 3d": {"electrons_per_atom": 7.8, "centre_eV": -2.44, "lower_mark_eV": -4.4, "upper_mark_eV": -0.7}}, "states_at_the_fermi_level_per_eV_per_atom": 0.73, "mean_states_per_eV_per_atom_in_ranges_from_the_fermi_level": {"−1.5 to 0 eV": 1.28, "−0.3 to 0 eV": 0.77, "0 to 0.3 eV": 0.65, "0 to 1.5 eV": 1.39}, "shares_at_the_fermi_level_percent": {"Co 3d": 84, "V 3d": 10, "the rest": 6}, "states_at_the_fermi_level_per_eV_per_atom_of_its_element": {"V 3d": 0.29, "Co 3d": 0.82}}, "ground_state": {"method": "r²SCAN", "program": "our DFT code", "energy_above_hull_meV_per_atom": 35, "magnetic_order": "ferrimagnetic"}, "notes_on_the_results": {"notes": ["Within 1.5 eV of the Fermi level the density of states, per eV and atom and averaged over about 0.1 eV, is highest (2.40) at +1.10 eV. Within 1.5 eV of the Fermi level it is lowest (0.58) at +0.25 eV."]}, "run_times": {"this_property": ["Our DFT code, r²SCAN single point with density of states (24 atoms, 192 k-points, 1,350-point k-mesh for the density of states, spin-polarised): 87 s on 16 vCPUs (AMD EPYC)."]}}